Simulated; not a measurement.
{"formula": "RbHgF2", "space_group": "Pm", "property": "Bader charges", "method": {"name": "r²SCAN, with Bader's analysis of the density", "program": "our DFT code", "known_error": "In our tests on over 100 crystals, our DFT code's and VASP's mean charges of an element differed by 0.01 e in the median, and by about 0.3 e at most, in perchlorates, where our DFT code's match a calculation with all the electrons."}, "notes": ["Sites are numbered by element in the order of the structure's list, and are given only where an element's atoms differ by 0.05 e or more.", "A Bader charge is not an oxidation state: in a salt it's usually smaller, and in an alloy it also counts how the atoms share the space.", "Our own script averages the atoms' charges, and gives any maximum of the density on a bond between two like atoms of a non-metal or metalloid to those atoms.", "The values leave out spin–orbit coupling.", "The remaining notes are on the crystal's structure and ground state.", "The gap of a halide in r²SCAN is typically 25 to 35% too narrow, by our tests."], "caution": "The crystal's structure or ground state is in some doubt; see the notes after the results.", "structure": {"cell": {"a": 7.428, "b": 3.652, "c": 7.079, "beta": 105.39}, "sites": [["Rb", "1a", 0, 0, 0], ["Rb", "1b", 0.3805, 0.5, 0.6711], ["Hg", "1a", 0.5975, 0, 0.1831], ["Hg", "1a", 0.8913, 0, 0.4685], ["F", "1a", 0.1752, 0, 0.4129], ["F", "1a", 0.3489, 0, -0.0436], ["F", "1b", -0.002, 0.5, 0.6893], ["F", "1b", 0.7053, 0.5, -0.01]], "relaxed_in": "r²SCAN", "starting_structure": "a calculated one from the Alexandria database"}, "values": {"mean_charges_e": {"Rb": 0.9, "Hg": 0.65, "F": -0.78}, "charges_of_unlike_sites_e": {"F1": -0.79, "F2": -0.74, "F3": -0.77, "F4": -0.81}, "mean_basin_volumes_Å3": {"Rb": 26.2, "Hg": 28.3, "F": 17.2}}, "ground_state": {"method": "r²SCAN", "program": "our DFT code", "energy_above_hull_meV_per_atom": 56, "magnetic_order": "none"}, "notes_on_the_results": {"notes": ["The basins leave out 4% of the cell, where the density is under 0.001 electrons per bohr³.", "The remaining notes are on the crystal's structure and ground state.", "The crystal's relaxation moved far from the starting structure."]}, "run_times": {"this_property": ["Our DFT code, r²SCAN single point with Bader charges (8 atoms, 200 k-points): 30 s on 4 vCPUs (Intel Xeon)."]}}